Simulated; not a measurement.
{"formula": "Mn3Sb(PO4)4", "space_group": "Cm", "property": "Mössbauer parameters", "of": {"nucleus": "121Sb"}, "method": {"name": "r²SCAN", "program": "dft", "known_error": "In our tests its isomer shifts missed 16 measured ones by 0.5 mm/s on average, and its quadrupole couplings missed 83 measured ones of various elements, three of them Sb's, by 10% in the median."}, "notes": ["The parameters are for atoms at rest. Velocities are for the γ ray of 37.13 keV. They are calculated without the U, on the structure and in the magnetic order that r²SCAN+U gave. The coupling is eQVzz, for the ground level's tabulated quadrupole moment Q of −543 mb (Stone, IAEA, INDC(NDS)-0833, 2021). A site's number counts its element's sites in the structure's order.", "The hyperfine field rests on the calculated magnetic order, leaves out its orbital and dipolar parts, and isn't given as a value. At Sb in Pd₂MnSb it was 15% too large (Phys. Rev. C 13, OSTI 7362589).", "The isomer shift is against InSb, from the density at the nucleus by a straight line that is fitted to the measured shifts of 16 sites. In our tests that line put InSb itself at +0.47 mm/s, and not at zero. How well it ranks similar crystals hasn't been tested.", "Spin–orbit coupling is left out, which can move the gradients at and beside Sb. In our tests it moved some heavy elements' by next to nothing, and Bi's in Bi₂Se₃ by over half.", "The gradients are those of the magnetic state, whose order, uneven filling of the orbitals or slight distortion can give a site a gradient or an asymmetry that the structure's symmetry forbids.", "The remaining notes are on the crystal's structure and ground state.", "r²SCAN+U can choose the wrong magnetic order, or give one to a crystal that really has none."], "caution": "The crystal's structure or ground state is in some doubt; see the notes after the results.", "values": {"sites": {"Sb1": {"isomer_shift_mm_per_s": 8.3, "quadrupole_coupling_mm_per_s": -2.77, "Vzz_1e21_V_per_m2": 6.32, "asymmetry": 0.62, "Vzz_axis": "at 54° to its shortest bond (to O)", "contact_hyperfine_field_T": null}, "Sb2": {"isomer_shift_mm_per_s": -11.17, "quadrupole_coupling_mm_per_s": 4.95, "Vzz_1e21_V_per_m2": -11.3, "asymmetry": 0.06, "Vzz_axis": "at 12° to its shortest bond (to O)", "contact_hyperfine_field_T": null}}, "mean_isomer_shift_mm_per_s": -1.44}, "structure": {"cell": {"a": 9.763, "b": 12.177, "c": 10.83, "beta": 114.83}, "sites": [["Mn", "2a", 0, 0, 0], ["Mn", "2a", 0.4829, 0, 0.9947], ["Mn", "4b", 0.1204, 0.2491, 0.4314], ["Mn", "4b", 0.2017, 0.2516, 0.9277], ["Sb", "2a", 0.4245, 0, 0.5014], ["Sb", "2a", 0.9049, 0, 0.5063], ["P", "2a", 0.0492, 0, 0.3148], ["P", "2a", 0.1646, 0, 0.8143], ["P", "2a", 0.5258, 0, 0.2942], ["P", "2a", 0.6646, 0, 0.8145], ["P", "4b", 0.0498, 0.2487, 0.1097], ["P", "4b", 0.4557, 0.2382, 0.6314], ["O", "2a", 0.016, 0, 0.8321], ["O", "2a", 0.1256, 0, 0.6616], ["O", "2a", 0.2206, 0, 0.3504], ["O", "2a", 0.4167, 0, 0.1469], ["O", "2a", 0.5173, 0, 0.8297], ["O", "2a", 0.6245, 0, 0.6559], ["O", "2a", 0.6864, 0, 0.3123], ["O", "2a", 0.965, 0, 0.1619], ["O", "4b", 0.0034, 0.2537, 0.7839], ["O", "4b", 0.0053, 0.0974, 0.3841], ["O", "4b", 0.0894, 0.3489, 0.0432], ["O", "4b", 0.0873, 0.1491, 0.0386], ["O", "4b", 0.0926, 0.2582, 0.6015], ["O", "4b", 0.1463, 0.2457, 0.2617], ["O", "4b", 0.2642, 0.3995, 0.8792], ["O", "4b", 0.2626, 0.101, 0.8833], ["O", "4b", 0.336, 0.3235, 0.5502], ["O", "4b", 0.3615, 0.1272, 0.5739], ["O", "4b", 0.3826, 0.2517, 0.0853], ["O", "4b", 0.4919, 0.0957, 0.3803]], "relaxed_in": "r²SCAN+U (U = 1.7 eV on Mn)", "starting_structure": "a calculated one from the Materials Project"}, "ground_state": {"method": "r²SCAN+U", "program": "dft", "energy_above_hull_meV_per_atom": 69, "magnetic_order": "antiferromagnetic", "kind_of_order_is_decided_in_this_method": false}, "notes_on_the_results": {"notes": ["At Sb1 the calculation gives a contact hyperfine field of size 8.5 T.", "At Sb2 the calculation gives a contact hyperfine field of size 0.7 T.", "By Löwdin's projections, Sb1's valence shell holds 0.97 s and 1.67 p electrons, of which the p orbital along the axis of Vzz holds 0.54 electrons, and the two across it 0.57 each on average; Sb2's valence shell holds 1.90 s and 1.50 p electrons, of which the p orbital along the axis of Vzz holds 0.52 electrons, and the two across it 0.49 each on average. These counts move charge from anions to cations, so they compare only between sites with like neighbours, and to about 0.03 electron. In our tests an imbalance of under 0.2 electron followed the gradient poorly. In a few test crystals an s electron was worth about −19 mm/s of shift, and a p electron +1.", "The remaining notes are on the crystal's structure and ground state.", "The magnetic order is undecided, since the lowest states are too close to rank with confidence.", "The electrons with a U may settle in several states, and this is the lowest that a search found in this cell.", "The crystal comes out as a metal with its U, which suits insulators: a U favours moments, and an order of charges or orbitals that would open a gap can be missed.", "The ground state leaves out spin–orbit coupling, which would change its few states at the Fermi level."]}, "run_times": {"this_property": ["r²SCAN single point, 3 runs (96 atoms, spin-polarised): from 5.6 min (9 k-points) to 44 min (80 k-points) on 16 vCPUs (Intel Xeon), summing to 93 min.", "r²SCAN single point with electric field gradients, 2 runs (96 atoms, spin-polarised): 13 min (50 k-points) and 62 min (90 k-points) on 16 vCPUs (Intel Xeon).", "Together these used 45 vCPU-hours."]}}